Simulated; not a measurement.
{"formula": "CaY2S4", "space_group": "Pnma", "property": "self-trapping of a carrier as a small polaron", "of": {"carrier": "electron"}, "method": {"name": "r²SCAN supercell at one k-point, searched from several distortions in PBEsol, with the carrier's self-interaction avoided by taking its energy from an orbital of the distorted, neutral cell and its forces from a run with a twentieth of it", "program": "VASP 6.6.1, with our DFT code for the permittivities", "known_error": "In 34 cases in oxides and halides, of which only three were free holes, it agreed with measurement on whether a carrier traps itself."}, "notes": ["A starting distortion around a single atom was calculated for Y and Ca, and for no other element.", "Only a few of the crystal's bonds and sites were distorted, so a trap elsewhere isn't ruled out.", "The remaining notes are on the crystal's structure and ground state.", "The gap in r²SCAN is typically 20 to 30% too narrow, by our tests."], "caution": "The crystal's structure or ground state is in some doubt; see the notes after the results.", "structure": {"cell": {"a": 12.997, "b": 3.898, "c": 13.133}, "sites": [["Ca", "4c", 0.1298, 0.25, 0.0819], ["Y", "4c", 0.3541, 0.25, 0.2967], ["Y", "4c", 0.3917, 0.25, 0.9168], ["S", "4c", 0.0288, 0.25, 0.8824], ["S", "4c", 0.2442, 0.25, 0.4744], ["S", "4c", 0.2821, 0.25, 0.737], ["S", "4c", 0.4672, 0.25, 0.1173]], "relaxed_in": "r²SCAN", "starting_structure": "a calculated one from the Materials Project"}, "values": {"trapping_energy_eV": 0.0}, "ground_state": {"method": "r²SCAN", "program": "our DFT code", "energy_above_hull_meV_per_atom": 0, "magnetic_order": "none"}, "notes_on_the_results": {"notes": ["The supercell has 84 atoms, and its images lie 11.7 Å apart. In that cell, at one mean-value k-point, away from Γ, VASP relaxed four starting distortions with PBEsol, in which none bound the electron, and then the likeliest of them with r²SCAN. In r²SCAN, at that k-point, the undistorted cell's lowest empty orbital is 73% on Y, 18% on Ca and 8% on S, counting only what lies within spheres about the atoms, which would miss much of it if it is s-like.", "No self-trapped electron was found. From the likeliest starting structure it spread too far to count as localised in both functionals, even when the forces that it exerts on the atoms were artificially increased. So the trapping energy is given as 0. A large polaron, wider than the cell, isn't ruled out.", "The remaining notes are on the crystal's structure and ground state.", "Learned potentials relaxed some other structures of this formula and put them higher, and DFT didn't calculate them, so one may still be lower."]}, "run_times": {"this_property": ["Our DFT code, r²SCAN single point (28 atoms, 20 k-points): 20 s on 4 vCPUs (AMD EPYC).", "Our DFT code, r²SCAN DFPT Γ-point phonons, permittivity and Born charges with their ground state (28 atoms, 24 k-points, further k-points of its own for the field's response): 3.6 min on 16 vCPUs (AMD EPYC)."]}}